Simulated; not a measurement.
{"material": "Ir(111) on BaO-ended BaSnO₃(001) (cubic perovskite structure)", "family": "metal films on oxides and halides", "design": {"metal": "Ir(111)", "substrate": "BaSnO3(001):BaO"}, "interface": "Ir(111) on BaO-ended BaSnO₃(001) (cubic perovskite structure)", "metal_structure": "fcc", "model": "A clean film on a clean face, at 0 K. It is strained to a common cell with at least six of its atoms to a layer, and never to a smaller one or a multiple of that, even where the two lattices match, so it usually meets the face at many different sites. The work of adhesion is the work to part them, or twice the metal's surface energy if that is less. The contact angle follows from it by the Young–Dupré equation.", "method": "r²SCAN+rVV10 with PAW at 450 eV, in the DFT code. The learned potential PET-MAD searched for the face's reconstruction and the film's placing, and DFT relaxed the lowest that it found, with the ceramic's lower half held and the film's outer layers rigid. There is no dipole correction. Each material's crystal and surface energy, and an insulator's band edges, were calculated once beforehand, and aren't among this design's timed runs.", "check_against_measurements": {"summary": "The work of adhesion was compared with published wetting, mostly read at second hand (Harding 1970, Ogino 1973, Li 1992, Gladkikh 2015, and others). Nearly all is of liquid drops, whose works were divided by 0.78, the median ratio of the liquids' measured tensions to the calculated surface energies. On 46 pairs, changes were 0.73 J/m² off, against 0.84 for predicting none, but changes of substrate alone were no better than predicting none, and Fe, Co and Ni on silica came out about 1 J/m² too low. So the least change is supported only for a change of metal. A single contact angle, fitted to all pairs, does better, at 0.60. Pairs that reacted in the laboratory were left out, though some are allowed here, such as Ti on MgO. The angle was not scored, and the height and the barrier are unchecked. Three pairs that were found later, on Y₂O₃ and BaTiO₃, were missed by 0.4 to 0.6 J/m², and leave those figures nearly as they are. Only 16 of the listed crystals were compared, so the rest are unchecked, as are films of Sb, Bi and compounds.", "properties": {"work of adhesion": {"bar": "missed, with an error in a change of 0.73 J/m² where at most 0.45 was allowed, and 73% of signs right where 80% were needed", "least_change_taken_as_resolved": "0.8 J/m²"}}, "failed": {"a work of adhesion's change between two substrates": "an error in a change of 0.68 J/m², against a bar of 0.45 and 0.60 for predicting no change"}}, "warnings": ["A barrier below about 1 eV may be no barrier at all, since r²SCAN's Fermi level stops near its own conduction edge, which lies up to 0.8 eV below HSE06's."], "caution": "Some of these results are doubtful; see the notes after them.", "work_of_adhesion_J_per_m2": 0.81, "work_to_part_J_per_m2": 0.81, "work_to_part_before_sides_relax_J_per_m2": 1.73, "work_to_part_by_PET_MAD_J_per_m2": 0.69, "contact_angle_degrees": 136, "metal_surface_energy_J_per_m2": 2.91, "ceramic_surface_energy_mean_of_both_faces_J_per_m2": 1.4, "first_layer_above_highest_ceramic_atom_angstrom": 2.39, "first_layer_to_nearest_ceramic_atom": {"Ir–Ba": {"least_angstrom": 3.27, "mean_angstrom": 3.56}, "Ir–O": {"least_angstrom": 1.91, "mean_angstrom": 3.4}, "Ir–Sn": {"least_angstrom": 4.58, "mean_angstrom": 5.46}}, "in_the_top_angstrom_of_a_cell_of_the_bare_face": "1 O and 1 Ba", "area_angstrom2": 101.8, "film_principal_strains": [0.0472, -0.046], "angle_as_laid_between_film_shortest_in_plane_bond_and_face_shortest_repeat_degrees": 5.7, "k_mesh": [3, 3, 1], "electron_barrier_with_HSE06_edges_eV": 0.15, "ceramic_HSE06_gap_on_its_mesh_eV": 2.64, "barrier_range_over_the_middle_atoms_eV": 0.79, "barrier_definition": "The bulk's HSE06 conduction edge, lined up on the electrostatic potential at the slab's middle atoms, less the slab's r²SCAN+rVV10 Fermi level. The range is the span of those atoms' line-ups. That span is between single sites of a thin, relaxed slab, and isn't the mean's error. In 173 test designs the innermost atoms alone moved the mean by at most about 0.25 eV.", "bulk_HSE06_and_r2SCAN_edges_seconds_on_16_CPUs": 5, "structure_relaxed_by_PET_MAD": {"cell_angstrom": [[4.118, 8.237, 0.0], [-8.237, 8.237, 0.0], [0.0, 0.0, 27.02]], "elements": ["Ba", "Ba", "Ba", "Ba", "Ba", "Ba", "O", "O", "O", "O", "O", "O", "Sn", "Sn", "Sn", "Sn", "Sn", "Sn", "O", "O", "O", "O", "O", "O", "O", "O", "O", "O", "O", "O", "Ba", "Ba", "Ba", "Ba", "Ba", "Ba", "O", "O", "O", "O", "O", "O", "Sn", "Sn", "Sn", "Sn", "Sn", "Sn", "O", "O", "O", "O", "O", "O", "O", "O", "O", "O", "O", "O", "Ir", "Ir", "Ir", "Ir", "Ir", "Ir", "Ir", "Ir", "Ir", "Ir", "Ir", "Ir", "Ir", "Ir", "Ir", "Ir", "Ir", "Ir", "Ir", "Ir", "Ir", "Ir", "Ir", "Ir", "Ir", "Ir", "Ir", "Ir", "Ir", "Ir", "Ir", "Ir", "Ir", "Ir", "Ir", "Ir", "Ir", "Ir", "Ir", "Ir", "Ir", "Ir", "Ir", "Ir", "Ir", "Ir", "Ir", "Ir", "Ir", "Ir", "Ir", "Ir", "Ir", "Ir", "Ir", "Ir", "Ir", "Ir", "Ir", "Ir", "Ir", "Ir", "Ir", "Ir"], "positions_angstrom": [[-4.006, 4.166, 11.656], [-4.161, 8.058, 11.708], [-4.109, 12.543, 11.706], [-0.098, -0.041, 11.652], [-0.078, 4.174, 11.675], [0.069, 8.184, 11.656], [2.06, 10.303, 11.644], [-2.055, 6.151, 11.628], [-1.78, 10.406, 12.191], [-2.063, 14.412, 11.637], [-6.292, 10.078, 12.372], [2.074, 6.198, 11.633], [-2.059, 2.06, 9.63], [-2.054, 6.176, 9.606], [-2.067, 10.299, 9.561], [-6.178, 6.173, 9.62], [-6.166, 10.292, 9.544], [2.056, 6.182, 9.607], [-0.052, 10.291, 9.695], [-4.124, 6.183, 9.571], [-4.123, 10.295, 9.92], [-4.114, 14.403, 9.564], [0.062, 2.065, 9.724], [0.003, 6.177, 9.575], [-2.05, 4.11, 9.564], [-2.092, 8.294, 9.738], [-2.093, 12.302, 9.702], [-6.146, 8.289, 9.709], [2.093, 4.058, 9.757], [2.066, 8.246, 9.566], [-4.118, 4.118, 7.528], [-4.118, 8.237, 7.528], [-4.118, 12.355, 7.528], [0.0, 0.0, 7.528], [-0.0, 4.118, 7.528], [-0.0, 8.237, 7.528], [-2.059, 2.059, 7.528], [-2.059, 6.178, 7.528], [-2.059, 10.296, 7.528], [-6.178, 6.178, 7.528], [-6.178, 10.296, 7.528], [2.059, 6.178, 7.528], [-2.059, 2.059, 5.517], [-2.059, 6.177, 5.517], [-2.059, 10.295, 5.517], [-6.177, 6.177, 5.517], [-6.177, 10.295, 5.517], [2.059, 6.177, 5.517], [0.0, 10.296, 5.5], [-4.118, 6.177, 5.5], [-4.118, 10.296, 5.5], [-4.118, 14.414, 5.5], [0.0, 2.059, 5.5], [0.0, 6.177, 5.5], [-2.059, 4.118, 5.5], [-2.059, 8.236, 5.5], [-2.059, 12.354, 5.5], [-6.177, 8.236, 5.5], [-6.177, 12.354, 5.5], [2.06, 8.236, 5.5], [0.057, 19.781, 14.966], [-2.025, 15.689, 14.936], [-0.251, 22.364, 14.964], [-2.527, 18.195, 14.218], [-4.616, 16.707, 14.968], [-2.809, 23.334, 14.933], [-2.463, 20.73, 14.957], [-4.81, 19.301, 14.948], [-3.022, 25.968, 14.941], [-5.168, 21.924, 14.952], [-7.324, 20.301, 14.984], [2.2, 18.69, 14.052], [-5.354, 24.564, 14.95], [0.462, 14.598, 14.941], [-1.763, 12.993, 14.921], [0.311, 17.195, 14.971], [1.655, 19.947, 17.136], [-0.442, 15.838, 17.13], [-2.772, 14.291, 17.129], [-0.705, 18.406, 17.131], [-2.976, 16.884, 17.119], [-1.209, 23.559, 17.148], [-0.938, 20.977, 17.146], [-3.252, 19.429, 17.134], [-5.574, 17.905, 17.15], [-3.538, 22.013, 17.131], [-5.811, 20.481, 17.147], [-4.052, 27.157, 17.126], [-3.767, 24.597, 17.109], [-6.128, 23.058, 17.136], [-0.191, 13.249, 17.134], [1.894, 17.403, 17.159], [-0.907, 11.89, 19.306], [1.152, 16.009, 19.306], [-1.165, 14.464, 19.306], [0.894, 18.582, 19.306], [-1.422, 17.038, 19.306], [-3.739, 15.494, 19.306], [0.637, 21.156, 19.306], [-1.68, 19.612, 19.306], [-3.996, 18.068, 19.306], [-1.937, 22.186, 19.306], [-4.254, 20.642, 19.306], [-6.57, 19.097, 19.306], [-2.194, 24.76, 19.306], [-4.511, 23.216, 19.306], [-6.828, 21.671, 19.306], [-4.768, 25.79, 19.306], [-0.05, 19.784, 21.52], [-2.109, 15.665, 21.52], [-0.307, 22.358, 21.52], [-2.366, 18.239, 21.52], [-4.683, 16.695, 21.52], [-2.881, 23.387, 21.52], [-2.623, 20.813, 21.52], [-4.94, 19.269, 21.52], [-3.138, 25.961, 21.52], [-5.197, 21.843, 21.52], [-7.514, 20.298, 21.52], [2.524, 18.754, 21.52], [-5.455, 24.417, 21.52], [0.465, 14.636, 21.52], [-1.851, 13.091, 21.52], [0.208, 17.21, 21.52]]}, "structure_relaxed_by_DFT": {"cell_angstrom": [[4.118, 8.237, 0.0], [-8.237, 8.237, 0.0], [0.0, 0.0, 27.02]], "elements": ["Ba", "Ba", "Ba", "Ba", "Ba", "Ba", "O", "O", "O", "O", "O", "O", "Sn", "Sn", "Sn", "Sn", "Sn", "Sn", "O", "O", "O", "O", "O", "O", "O", "O", "O", "O", "O", "O", "Ba", "Ba", "Ba", "Ba", "Ba", "Ba", "O", "O", "O", "O", "O", "O", "Sn", "Sn", "Sn", "Sn", "Sn", "Sn", "O", "O", "O", "O", "O", "O", "O", "O", "O", "O", "O", "O", "Ir", "Ir", "Ir", "Ir", "Ir", "Ir", "Ir", "Ir", "Ir", "Ir", "Ir", "Ir", "Ir", "Ir", "Ir", "Ir", "Ir", "Ir", "Ir", "Ir", "Ir", "Ir", "Ir", "Ir", "Ir", "Ir", "Ir", "Ir", "Ir", "Ir", "Ir", "Ir", "Ir", "Ir", "Ir", "Ir", "Ir", "Ir", "Ir", "Ir", "Ir", "Ir", "Ir", "Ir", "Ir", "Ir", "Ir", "Ir", "Ir", "Ir", "Ir", "Ir", "Ir", "Ir", "Ir", "Ir", "Ir", "Ir", "Ir", "Ir", "Ir", "Ir", "Ir", "Ir"], "positions_angstrom": [[-3.999, 4.141, 11.653], [-4.151, 8.064, 11.704], [-4.091, 12.541, 11.699], [-0.084, -0.016, 11.65], [-0.05, 4.154, 11.669], [0.071, 8.187, 11.654], [2.063, 10.296, 11.612], [-2.05, 6.138, 11.597], [-1.744, 10.404, 12.234], [-2.063, 14.419, 11.609], [-6.345, 10.065, 12.41], [2.072, 6.202, 11.598], [-2.057, 2.058, 9.621], [-2.052, 6.169, 9.601], [-2.065, 10.296, 9.569], [-6.174, 6.174, 9.614], [-6.16, 10.292, 9.548], [2.06, 6.186, 9.6], [-0.055, 10.289, 9.664], [-4.123, 6.176, 9.535], [-4.119, 10.296, 9.902], [-4.108, 14.41, 9.527], [0.069, 2.067, 9.689], [0.006, 6.174, 9.536], [-2.051, 4.103, 9.525], [-2.098, 8.294, 9.705], [-2.094, 12.297, 9.676], [-6.139, 8.294, 9.674], [2.102, 4.053, 9.722], [2.066, 8.25, 9.525], [-4.118, 4.118, 7.528], [-4.118, 8.237, 7.528], [-4.118, 12.355, 7.528], [0.0, 0.0, 7.528], [0.0, 4.118, 7.528], [0.0, 8.237, 7.528], [-2.059, 2.059, 7.528], [-2.059, 6.178, 7.528], [-2.059, 10.296, 7.528], [-6.178, 6.178, 7.528], [-6.178, 10.296, 7.528], [2.059, 6.178, 7.528], [-2.059, 2.059, 5.517], [-2.059, 6.177, 5.517], [-2.059, 10.295, 5.517], [-6.177, 6.177, 5.517], [-6.177, 10.295, 5.517], [2.059, 6.177, 5.517], [0.0, 10.296, 5.5], [-4.118, 6.177, 5.5], [-4.118, 10.296, 5.5], [-4.118, 14.414, 5.5], [0.0, 2.059, 5.5], [0.0, 6.177, 5.5], [-2.059, 4.118, 5.5], [-2.059, 8.236, 5.5], [-2.059, 12.354, 5.5], [-6.177, 8.236, 5.5], [-6.177, 12.354, 5.5], [2.06, 8.236, 5.5], [0.04, 19.787, 14.885], [-2.003, 15.661, 14.88], [-0.275, 22.371, 14.887], [-2.44, 18.212, 14.324], [-4.65, 16.71, 14.879], [-2.787, 23.35, 14.863], [-2.462, 20.772, 14.894], [-4.853, 19.293, 14.879], [-3.06, 25.983, 14.865], [-5.198, 21.918, 14.874], [-7.32, 20.32, 14.898], [2.282, 18.682, 14.136], [-5.345, 24.506, 14.891], [0.473, 14.595, 14.875], [-1.756, 13.02, 14.868], [0.265, 17.197, 14.88], [1.635, 19.944, 17.056], [-0.457, 15.839, 17.042], [-2.772, 14.29, 17.043], [-0.718, 18.408, 17.05], [-2.996, 16.884, 17.025], [-1.219, 23.562, 17.065], [-0.951, 20.978, 17.065], [-3.27, 19.428, 17.041], [-5.583, 17.905, 17.075], [-3.549, 22.008, 17.041], [-5.823, 20.481, 17.065], [-4.064, 27.16, 17.043], [-3.78, 24.602, 17.033], [-6.119, 23.064, 17.062], [-0.206, 13.249, 17.06], [1.876, 17.4, 17.062], [-0.927, 11.887, 19.222], [1.132, 16.006, 19.222], [-1.184, 14.461, 19.222], [0.875, 18.58, 19.222], [-1.442, 17.035, 19.222], [-3.758, 15.491, 19.222], [0.618, 21.154, 19.222], [-1.699, 19.609, 19.222], [-4.016, 18.065, 19.222], [-1.956, 22.183, 19.222], [-4.273, 20.639, 19.222], [-6.589, 19.094, 19.222], [-2.214, 24.757, 19.222], [-4.53, 23.213, 19.222], [-6.847, 21.668, 19.222], [-4.788, 25.787, 19.222], [-0.069, 19.781, 21.436], [-2.128, 15.662, 21.436], [-0.326, 22.355, 21.436], [-2.385, 18.236, 21.436], [-4.702, 16.692, 21.436], [-2.9, 23.384, 21.436], [-2.643, 20.81, 21.436], [-4.959, 19.266, 21.436], [-3.158, 25.958, 21.436], [-5.217, 21.84, 21.436], [-7.533, 20.296, 21.436], [2.505, 18.751, 21.436], [-5.474, 24.414, 21.436], [0.446, 14.633, 21.436], [-1.871, 13.088, 21.436], [0.189, 17.207, 21.436]]}, "notes_on_the_results": {"warnings": ["This interface has reacted: the film has pulled 2 O out of place, breaking each one's shortest bond to the ceramic. So these works are not those of an intact interface.", "The ceramic's highest atom, from which the height is taken, is one O that stands 0.75 Å higher than the top of the bare face. It needn't have risen alone."]}, "run_times": ["search of a film's placings with PET-MAD (124 atoms): 144 s on 16 vCPUs (AMD EPYC).", "r²SCAN+rVV10 relaxation of a slab, 5 runs (60 to 124 atoms): 32 to 698 s each on 16 vCPUs (AMD EPYC).", "r²SCAN+rVV10 levels of a slab (124 atoms): 109 s on 16 vCPUs (AMD EPYC)."]}